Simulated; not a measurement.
{"formula": "SrRh2Cu4", "space_group": "I4/mmm", "property": "magnetic moments under pressure", "method": {"name": "r²SCAN, from cells of slightly less and more volume with the shape and atoms relaxed, at 0 K", "program": "dft", "known_error": "In our tests of r²SCAN on three strongly magnetic metals, the net moment's fall with pressure was within 12% of the measured one in two of them, but three times too small in YFe₂, and in 29 crystals whose d ln m/d ln V was 1 or more, another meta-GGA found no magnetic order in half, and typically differed by a factor of two in the rest."}, "notes": ["The remaining notes are on the crystal's structure and ground state.", "r²SCAN can give a metal moments that are too large, or that the real one lacks, and can choose the wrong order."], "caution": "The crystal's structure or ground state is in some doubt; see the notes after the results.", "structure": {"cell": {"a": 6.45, "c": 5.114}, "sites": [["Sr", "2a", 0, 0, 0], ["Rh", "4d", 0, 0.5, 0.25], ["Cu", "8h", 0.3075, 0.3075, 0]], "relaxed_in": "r²SCAN", "starting_structure": "a calculated one from the Alexandria database"}, "values": {"log_moment_slope_with_log_volume": 1.62, "hydrostatic_bulk_modulus_GPa": 128}, "ground_state": {"method": "r²SCAN", "program": "dft", "energy_above_hull_meV_per_atom": 86, "magnetic_order": "ferromagnetic"}, "notes_on_the_results": {"notes": ["With 2% less and more volume (steps of 0.02 in ln V), and the shape and atoms relaxed, in the same magnetic order, the pressure changes by +2.68 and −2.43 GPa, which is a bulk modulus of 128 GPa. Each 1% of volume changes a by 0.37% and c by 0.26%.", "The integral of the spin density's size, which is 0.21 μB per atom, changes by −3.27% when squeezed and by +3.21% when stretched, so d ln m/d ln V is 1.62. The net moment changes by −0.033 and +0.032 μB per formula unit.", "The remaining notes are on the crystal's structure and ground state.", "The ground state leaves out spin–orbit coupling, which is strong on Rh, and can change or remove the moments, and with them the order and any gap."]}, "run_times": {"this_property": ["r²SCAN relaxation in a fixed cell, 5 runs (7 atoms, 864 k-points, spin-polarised): from 6 s (1 step) to 30 s (3 steps) on 16 vCPUs, summing to 71 s."]}}